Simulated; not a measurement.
{"formula": "K2IrF6", "space_group": "P-3m1", "property": "band gap and magnetic moments under pressure", "method": {"name": "r²SCAN, from cells of slightly less and more volume with the shape and atoms relaxed, at 0 K", "program": "dft", "known_error": "In our tests of r²SCAN on nine mostly stiff crystals without moments, the gap's dE/d ln V was on average 1.0 eV from the measured one and its dE/dP 7 meV per GPa, though a soft crystal's error per GPa can be many times that, and those tests say nothing of a magnet's slopes."}, "notes": ["The slopes leave out spin–orbit coupling, which can change them.", "The remaining notes are on the crystal's structure and ground state.", "With spin–orbit coupling a gap in r²SCAN is usually too narrow, so it needn't be nearer the real one than the gap without.", "The magnetic orders were compared without spin–orbit coupling, which is strong on Ir, and can change which is lowest.", "r²SCAN can choose the wrong magnetic order, or give one to a crystal that really has none."], "caution": "Some of these results are doubtful; see the notes after them.", "values": {"gap_slope_with_pressure_meV_per_GPa": null, "gap_slope_with_log_volume_eV": null, "least_direct_gap_slope_with_log_volume_eV": null, "log_moment_slope_with_log_volume": null, "hydrostatic_bulk_modulus_GPa": null}, "structure": {"cell": {"a": 5.766, "c": 4.583}, "sites": [["K", "2d", "1/3", "2/3", 0.2863], ["Ir", "1a", 0, 0, 0], ["F", "6i", 0.1637, 0.8363, 0.7693]], "relaxed_in": "r²SCAN", "starting_structure": "a measured one from the Crystallography Open Database"}, "ground_state": {"method": "r²SCAN", "program": "dft", "energy_above_hull_meV_per_atom": 0, "band_gap_eV": 0.55, "band_gap_with_spin_orbit_eV": 0.41, "magnetic_order": "antiferromagnetic"}, "notes_on_the_results": {"notes": ["Under pressure the cell has a strain that costs next to nothing, so no slope is given.", "In this method a strain lowers the structure's energy, so it is mechanically unstable, and these results are for it with its symmetry kept.", "The remaining notes are on the crystal's structure and ground state.", "Learned potentials relaxed some other structures of this formula and put them higher, and DFT didn't calculate them, so one may still be lower.", "Without a U, the gap in r²SCAN of a compound with moments on an open d shell can be several times too narrow.", "Spin–orbit coupling takes the ground state's largest spin moment from 0.52 to 0.26 μB."]}, "run_times": {"this_property": ["r²SCAN relaxation in a fixed cell, 5 runs (18 atoms, 160 k-points, spin-polarised): from 24 s (4 steps) to 2.0 min (13 steps) on 16 vCPUs (AMD EPYC), summing to 4.0 min."]}}